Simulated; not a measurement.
{"step": "Mo(N(CH3)2)(NH2)* → Mo(N(CH3)2)* + NH2*", "face": "β-Mo₂N(001)", "about": "Part of a network of reactions for the thermal atomic layer deposition of Mo2N on itself. The slab was cut from the crystal at rev-vdW-DF2's lattice (a = 4.244, c = 7.987 Å), and is 10.3 Å thick, with its lowest 67% of atoms held and Mo and N outermost. In rev-vdW-DF2 it had the lowest surface energy of 12 endings with the film's own formula, of 8 low-index faces that aren't polar, each in its smallest cell. In rev-vdW-DF2's tests of this slab with Cl, CO and an adatom, a finer k-mesh than the energies' moved an energy of adsorption by up to 0.03 eV (1.3%), a wider cell (where the site was the same) by 0.01 eV (0.4%), and more held layers by 0.01 eV (0.6%), where the percentages are of those energies' mean size. In rev-vdW-DF2 3.5% of the bulk crystal's phonon modes are imaginary, down to 125i cm⁻¹, so it may distort, though this slab didn't. By that functional's static energies this ending would take up more N wherever the film is stable, so a lone fragment here binds to a face that would probably be partly covered. Vibrations are taken on a rigid slab, so by the reduced mass the stretch of a bond to one of its N, other than H's, can be a quarter or more too low. The film is taken to be this form of the crystal, though it may grow in another, or be amorphous.", "method": "Plane-wave PAW DFT in our DFT code. rev-vdW-DF2 made the structures and vibrations, from starts that learned potentials proposed, and r²SCAN+rVV10, optB88-vdW and RPBE are single points on those structures. optB88-vdW is close kin to rev-vdW-DF2, so their agreement shows little, and RPBE has no dispersion, so it binds large fragments too weakly. A star marks what is adsorbed. Each fragment is alone in its cell on a clean face, where a film that grows is crowded and rough. Energies are electronic, with no zero-point energy unless they say so. The slab is Mo72N36, with its lowest 72 atoms held, in a cell of 1.08 nm² by 27.5 Å, with a dipole correction. Its k-mesh is 2×2 shifted for structures and 3×3 shifted for energies, which are extrapolated from a Gaussian smearing of 0.2 eV. Each energy had a search for lower electronic states. rev-vdW-DF2's also tested for a magnet, and the other methods have spin only where it found one. Wavenumbers are with the slab held still, so by the reduced mass the stretch of a bond to one of its atoms is too low, by up to about half where that atom is much the lighter. Reactants and products are each at their lowest found, and apart, from runs that aren't among those timed here. Atoms count as bonded within 1.22 times the sum of their covalent radii plus 0.1 Å, and hollows of different stacking aren't told apart.", "search": "The learned potential PET-MAD began 18 scans and 40 guesses with the bonds half made, and refined the lowest, which it also tried at 24 other places. Another learned potential climbed from 32 copies of the lowest tops. DFT tried 3 of the lowest paths, and a lower one may exist. Moves between sites and conformers are taken to be faster than the step. One calculator jumped between all these structures, which is the likely cause of any warning on its trajectory's energy.", "known_errors": ["Against 15 barriers of small molecules on Ru, Rh, Ir and NiAl, derived from measurements (three are those of functionals that match molecular beams, one of them RPBE), the mean absolute error was 0.41 eV (46% of the mean size) in rev-vdW-DF2, 0.50 (55%) in r²SCAN+rVV10, 0.35 (39%) in optB88-vdW and 0.16 (18%) in RPBE. On average rev-vdW-DF2 put the 7 from the gas 0.56 eV (77%) too low, the 5 splittings on the surface 0.29 eV (31%) too low and the 3 recombinations 0.28 eV (22%) too high. In rev-vdW-DF2, 29 differences between them of over 0.2 eV (0.87 on average) were 58% off, and 86% had the right sign. So rev-vdW-DF2 missed our pass mark (0.2 eV and 25%, with differences under 50% off and 85% right in sign). RPBE met it. Trends between faces are barely tested. No measured case had a halogen, a precursor or a large ligand, or was on Mo or a silicide.", "In all 26 whole reactions that were checked against tabulated enthalpies (of metal halides, carbonyls and RuO₄), all four methods put the way from the gaseous precursor to the film too far uphill, by a mean 1.6 to 1.9 eV a molecule (47% to 57% of the mean size). Their spread doesn't show this error, and how it's shared among the steps is unknown.", "A random 162 steps were searched again on PET-MAD alone, about three times as hard and from another seed. In rev-vdW-DF2 its top was over 0.1 eV lower (about 14% of a typical barrier) in 24, and that much higher in 11. Only 10 of the lower ones were converged saddles that lead to the products, and those were at most 0.5 eV lower.", "As a test of the program alone, VASP made r²SCAN+rVV10 single points on the same structures for 1099 steps of smaller fragments without spin. Its barriers differed from our DFT code's by a mean 0.004 eV (0.6% of their mean size), and by at most 0.03."], "outcome": "The top is a saddle that was converged on DFT's forces, with a negative curvature along its mode. DFT relaxations from its two sides gave the structures before and after it. Those could stop at 0.05 eV/Å, so either may be a shelf and no true minimum.", "top_above_the_reactants_eV": {"rev-vdW-DF2": 1.07, "r²SCAN+rVV10": 1.07, "optB88-vdW": 1.06, "RPBE": 1.12, "range": "0.06 eV, 6% of their mean size (0.01 eV without RPBE)"}, "reaction_energy_eV": {"rev-vdW-DF2": 0.9, "r²SCAN+rVV10": 0.96, "optB88-vdW": 0.92, "RPBE": 0.94, "range": "0.06 eV, 6% of their mean size (0.06 eV without RPBE)", "signs": "agree"}, "rates": {"about": "By transition-state theory, at kT/h over the highest in free energy of the top and the two sides, with no tunnelling, diffusion or count of equivalent paths. Where two fragments meet, a constant is per site, and is to be multiplied by both coverages. The adsorbate's atoms vibrate harmonically on a rigid slab, with imaginary modes and those under 50 cm⁻¹ raised to that, which understates the entropy of what is loosely bound.", "°C": [200, 300, 400], "forward": {"rev-vdW-DF2_zero_point_change_to_the_top_eV": -0.03, "rev-vdW-DF2_prefactor_over_the_top_at_300_°C_per_s": "6.5e+12", "log10_rate_constant_per_s": {"rev-vdW-DF2": [1.7, 3.7, 5.1], "r²SCAN+rVV10": [1.7, 3.7, 5.1], "optB88-vdW": [1.8, 3.8, 5.1], "RPBE": [1.2, 3.2, 4.7], "range": [0.6, 0.6, 0.4], "range_without_RPBE": [0.1, 0.1, 0.0]}}, "backward": {"rev-vdW-DF2_zero_point_change_to_the_top_eV": -0.03, "rev-vdW-DF2_prefactor_over_the_top_at_300_°C_per_s": "4.0e+12", "log10_rate_constant_per_s": {"rev-vdW-DF2": [11.1, 11.4, 11.6], "r²SCAN+rVV10": [11.7, 11.9, 12.0], "optB88-vdW": [11.4, 11.6, 11.8], "RPBE": [10.9, 11.2, 11.5], "range": [0.8, 0.7, 0.5], "range_without_RPBE": [0.6, 0.5, 0.4]}}}, "in_rev-vdW-DF2": {"apart": {"Mo(N(CH3)2)(NH2)*": "Mo to 4 Mo; N to 1 Mo (×2)", "Mo(N(CH3)2)*": "Mo to 4 Mo; N to 1 Mo", "NH2*": "N to 2 Mo"}, "along_the_path": {"before": {"eV_against_the_top_on_the_structures_mesh": -1.08, "parting_Mo1–N11_Å": 2.1, "bonded": "Mo to 4 Mo; N to 1 Mo (×2)"}, "top": {"eV_against_the_top_on_the_structures_mesh": 0.0, "parting_Mo1–N11_Å": 2.89, "bonded": "Mo to 4 Mo; N to 1 Mo; N to 2 Mo"}, "after": {"eV_against_the_top_on_the_structures_mesh": -0.13, "parting_Mo1–N11_Å": 3.48, "bonded": "Mo to 5 Mo; N to 1 Mo; N to 2 Mo"}}, "at_the_top": {"bonds_to_the_slab_Å": {"Mo1–Mo(s)": [2.25, 2.69, 2.89, 3.16], "N6–Mo(s)": [2.19], "N11–Mo(s)": [2.18, 2.41]}, "own_bonds_Å": {"Mo1–N6": 2.12, "C2–N6": 1.48, "N6–C7": 1.47}, "bader_charge_e": -0.64, "bader_charges_e": {"Mo1": 0.38, "C2": 0.28, "N6": -1.09, "C7": 0.3, "N11": -1.18}, "work_function_eV": {"clean": 4.15, "with_it": 3.41}, "d_band_centre_of_the_bonded_atoms_when_clean_eV": -0.29, "largest_move_of_a_slab_atom_Å": 0.32, "wavenumbers_cm-1": "118i 92 103 108 161 175 218 226 234 256 282 300 429 455 500 572 632 749 891 1003 1058 1102 1115 1188 1370 1393 1413 1422 1433 1436 1459 2865 2875 2907 2924 2985 3025 3253 3407", "structure_Å": "Mo1 0.00 0.00 1.57; C2 -2.33 1.47 2.75; H3 -2.95 2.39 2.85; H4 -2.11 1.12 3.78; H5 -2.92 0.71 2.23; N6 -1.09 1.77 2.02; C7 -0.31 2.73 2.81; H8 -0.82 3.71 2.83; H9 -0.19 2.38 3.85; H10 0.69 2.88 2.37; N11 1.83 -2.23 1.52; H12 0.96 -2.48 2.01; H13 2.60 -2.22 2.21; Mo(s) 1.68 1.93 -0.27; Mo(s) -1.20 -0.88 -0.12; Mo(s) 1.80 -0.91 -0.21; Mo(s) -1.16 2.01 -0.16; Mo(s) 1.77 -3.82 -0.29"}}, "run_times": ["a search for a fragment's poses with the learned potential PET-MAD (121 atoms): 1,514 s on 16 vCPUs (Intel Xeon).", "a search for a step's saddles with the learned potential PET-MAD (121 atoms): 1,343 s on 16 vCPUs (AMD EPYC).", "rev-vdW-DF2 search for a saddle and its ends in our DFT code, with the learned potential PET-MAD choosing the steps, 2 runs (121 atoms): 935 to 1,332 s each on 16 vCPUs (AMD EPYC).", "rev-vdW-DF2 relaxation of a slab in our DFT code (108 atoms): 56 s on 16 vCPUs (AMD EPYC).", "rev-vdW-DF2 single point on a slab in our DFT code, with a search for lower electronic states, 3 runs (108 to 121 atoms): 31 to 2,131 s each on 16 vCPUs (AMD EPYC, Intel Xeon).", "r²SCAN+rVV10 single point on a slab in our DFT code, with a search for lower electronic states, 2 runs (108 to 121 atoms): 227 to 436 s each on 16 vCPUs (AMD EPYC, Intel Xeon).", "optB88-vdW single point on a slab in our DFT code, with a search for lower electronic states, 2 runs (108 to 121 atoms): 95 to 168 s each on 16 vCPUs (Intel Xeon).", "RPBE single point on a slab in our DFT code, with a search for lower electronic states, 2 runs (108 to 121 atoms): 122 to 215 s each on 16 vCPUs (Intel Xeon).", "searches for saddles and their ends with a learned potential, and not DFT (121 atoms): 24 s on one shared H100.", "rev-vdW-DF2 force constants of an adsorbate by finite differences in our DFT code, 3 runs (121 atoms): 616 to 794 s each on 16 vCPUs (AMD EPYC, Intel Xeon)."]}